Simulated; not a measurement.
{"formula": "Tl3CdNp2O9", "space_group": "P-3m1", "property": "band gap", "method": {"name": "HSE06, without phonons or spin–orbit coupling", "program": "dft", "known_error": "We have no test on such magnets, and in our tests on four magnetic dioxides of actinides HSE06 missed the measured gap by 0.3 eV on average."}, "notes": ["The least direct gap is taken within one spin.", "Spin–orbit coupling, which is left out, splits a partly filled f shell, and may change this gap markedly.", "The remaining notes are on the crystal's structure and ground state.", "A partly filled 5f shell has several states in r²SCAN, and a calculation can end in one that is up to 0.1 eV per atom above the lowest, with another gap and another ranking of the magnetic orders.", "The ground state's moments on neptunium are the spins alone, without the orbital moments that spin–orbit coupling brings. The real moments on neptunium, and their order, may be quite different, or they may vanish.", "r²SCAN puts the filled 5f levels of neptunium too high and the empty ones too low, so the real gap may be much wider than r²SCAN's, as it was by 1.5 to 2 eV in our tests of three dioxides.", "r²SCAN can choose the wrong magnetic order, or give one to a crystal that really has none."], "caution": "The crystal's structure or ground state is in some doubt; see the notes after the results.", "values": {"band_gap_eV": 1.72, "gap_type": "between opposite spins", "valence_top_at": "L", "conduction_bottom_at": "K", "least_direct_gap_eV": 1.8, "least_direct_gap_at": "L", "band_gap_with_spin_orbit_eV": null}, "structure": {"cell": {"a": 6.058, "c": 7.442}, "sites": [["Tl", "1a", 0, 0, 0], ["Tl", "2d", "1/3", "2/3", 0.3498], ["Cd", "1b", 0, 0, 0.5], ["Np", "2d", "1/3", "2/3", 0.8351], ["O", "3e", 0.5, 0, 0], ["O", "6i", 0.1785, 0.8215, 0.6842]], "relaxed_in": "r²SCAN", "starting_structure": "a calculated one from the Alexandria database"}, "ground_state": {"method": "r²SCAN", "program": "dft", "energy_above_hull_meV_per_atom": 71, "band_gap_eV": 0.48, "band_gap_with_spin_orbit_eV": 0.32, "magnetic_order": "ferromagnetic", "kind_of_order_is_decided_in_this_method": false}, "notes_on_the_results": {"notes": ["The valence top is in the majority spin, and the conduction bottom in the other.", "HSE06 with spin–orbit coupling isn't set up here for magnets. The change that the coupling makes in r²SCAN would leave a gap of 1.56 eV, but what it does to this partly filled shell there needn't hold in HSE06.", "The remaining notes are on the crystal's structure and ground state.", "The magnetic order is undecided, since the orders that were compared may have ended in different structures or states.", "In its magnetic order, a distortion shifts atoms by up to 0.06 Å, which is averaged out in the structure that is given."]}, "run_times": {"this_property": ["HSE06 single point with band energies, 2 runs (15 atoms, 36 k-points, bands at 3 k-points, spin-polarised): 94 s to 3.5 min each on 16 vCPUs (Intel Xeon).", "PBEsol+U single point, 2 runs (15 atoms, 18 k-points, spin-polarised): 15 to 18 s each on 4 vCPUs (Intel Xeon).", "PBEsol+U search for the lowest filling of the orbitals (15 atoms, 18 k-points, spin-polarised, light settings): 5.2 min on 4 vCPUs (Intel Xeon).", "Together these used 1.7 vCPU-hours."]}}